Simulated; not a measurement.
{"series": "Knocking Si, kicked with any ligands of its own, off Si(100)-(2×1), with one H on each dimer atom, along the normal, after a modification (H replaced by Br)", "what_changes": "the coverage, and with it the site", "about": "These values are gathered from the members' own records, and the series may have further members that aren't given here. A pair of members is compared in the methods that have both. The methods disagree on it if two put it in opposite orders, each by more than any stated margin, and it's otherwise too close to tell if one is within that margin. Signs are counted likewise. A percentage is null where the mean size is within the margin. Agreement between methods doesn't show that they're right.", "quantities": [{"quantity": "the least kick that takes it off, in eV", "methods_and_checks": ["Molecular dynamics in r²SCAN in VASP, on few k-points, with each threshold found to within 3%. Where surfaces are compared, each has one site, chosen for its few bonds to the host, and beside a foreign atom if any is. It needn't be the easiest site. A group's atoms all get the same velocity, and the threshold for a recoil of just one of them could be quite different. A sample was searched again in other functionals. Three thresholds in r²SCAN were checked against electron-beam damage. A threshold's largest part is the energy to free an atom, which was checked by 24 elements' cohesive energies, without zero-point or spin–orbit terms. In r²SCAN those are a mean of 0.36 eV (6%) off, and the differences between elements 0.51 eV (25%), of which 94% have the right sign. The three thresholds meet the marks that were set beforehand, but those differences miss theirs, of 20%, so a comparison between elemental solids is rough."], "members": [{"member": "none: SiH from atom 48, with 3 bonds to Si", "r²SCAN": 9.39}, {"member": "1 in the cell, or 0.8 per nm²: SiBr from atom 70, with 3 bonds to Si", "note": "Si leaves. A weaker kick tears the group apart, so this doesn't show how strongly its leading atom is held. Its own record lists doubts.", "r²SCAN": 18.5}, {"member": "2 in the cell, or 1.7 per nm²: SiBr from atom 64, with 3 bonds to Si", "note": "Si leaves. A weaker kick tears the group apart, so this doesn't show how strongly its leading atom is held. Its own record lists doubts.", "r²SCAN": 18.5}, {"member": "4 in the cell, or 3.4 per nm²: SiBr from atom 64, with 3 bonds to Si", "note": "A weaker kick tears the group apart, so this doesn't show how strongly its leading atom is held. Its own record lists doubts.", "r²SCAN": 18.5}, {"member": "6 in the cell, or 5.1 per nm²: SiBr from atom 64, with 3 bonds to Si", "note": "A weaker kick tears the group apart, so this doesn't show how strongly its leading atom is held. Its own record lists doubts.", "r²SCAN": 17.1}, {"member": "8 in the cell, or 6.8 per nm²: SiBr from atom 65, with 3 bonds to Si", "note": "A weaker kick tears the group apart, so this doesn't show how strongly its leading atom is held. Its own record lists doubts.", "r²SCAN": 16.0}]}, {"quantity": "the frozen removal energy, in eV", "methods_and_checks": ["In VASP, on few k-points. The energy to take the kicked atoms far away with every atom frozen, theirs and the slab's, as single points on the r²SCAN structure. The slab and the free atoms are each neutral, and each the lowest that a few starting spins led to. The other methods start from r²SCAN's electronic states, and only rVV10 has long-range dispersion. Nothing relaxes, so it's more than a desorption energy. It can't be measured."], "members": [{"member": "none: SiH from atom 48, with 3 bonds to Si", "r²SCAN": 7.1, "r²SCAN+rVV10": 7.25, "PBEsol": 7.16, "RPBE": 6.42, "HSE06": 7.18}, {"member": "1 in the cell, or 0.8 per nm²: SiBr from atom 70, with 3 bonds to Si", "note": "Its own record lists doubts.", "r²SCAN": 6.41, "r²SCAN+rVV10": 6.65, "PBEsol": 6.42, "RPBE": 5.65, "HSE06": 6.48}, {"member": "2 in the cell, or 1.7 per nm²: SiBr from atom 64, with 3 bonds to Si", "note": "Its own record lists doubts.", "r²SCAN": 6.41, "r²SCAN+rVV10": 6.65, "PBEsol": 6.42, "RPBE": 5.66, "HSE06": 6.48}, {"member": "4 in the cell, or 3.4 per nm²: SiBr from atom 64, with 3 bonds to Si", "note": "Its own record lists doubts.", "r²SCAN": 6.4, "r²SCAN+rVV10": 6.66, "PBEsol": 6.41, "RPBE": 5.64, "HSE06": 6.47}, {"member": "6 in the cell, or 5.1 per nm²: SiBr from atom 64, with 3 bonds to Si", "note": "Its own record lists doubts.", "r²SCAN": 6.23, "r²SCAN+rVV10": 6.52, "PBEsol": 6.17, "RPBE": 5.35, "HSE06": 6.27}, {"member": "8 in the cell, or 6.8 per nm²: SiBr from atom 65, with 3 bonds to Si", "note": "Its own record lists doubts.", "r²SCAN": 6.16, "r²SCAN+rVV10": 6.47, "PBEsol": 6.11, "RPBE": 5.21, "HSE06": 6.18}], "agreement": {"margin": 0.1, "all methods": {"on_each_member's_sign": {"agree": 6, "disagree": 0}, "on_each_pair's_order": {"agree": 11, "disagree": 0, "too_close_to_tell": 4}}, "r²SCAN+rVV10 against r²SCAN": {"on_each_member's_sign": {"agree": 6, "disagree": 0}, "on_each_pair's_order": {"agree": 11, "disagree": 0, "too_close_to_tell": 4}, "mean_difference": 0.248, "mean_absolute_difference_as_percent_of_the_mean_size": 3.8, "mean_absolute_difference_in_changes_between_members_as_percent_of_their_mean_size": 18.5}, "PBEsol against r²SCAN": {"on_each_member's_sign": {"agree": 6, "disagree": 0}, "on_each_pair's_order": {"agree": 11, "disagree": 0, "too_close_to_tell": 4}, "mean_difference": -0.00333, "mean_absolute_difference_as_percent_of_the_mean_size": 0.5, "mean_absolute_difference_in_changes_between_members_as_percent_of_their_mean_size": 14.9}, "RPBE against r²SCAN": {"on_each_member's_sign": {"agree": 6, "disagree": 0}, "on_each_pair's_order": {"agree": 11, "disagree": 0, "too_close_to_tell": 4}, "mean_difference": -0.797, "mean_absolute_difference_as_percent_of_the_mean_size": 12.3, "mean_absolute_difference_in_changes_between_members_as_percent_of_their_mean_size": 33.1}, "HSE06 against r²SCAN": {"on_each_member's_sign": {"agree": 6, "disagree": 0}, "on_each_pair's_order": {"agree": 11, "disagree": 0, "too_close_to_tell": 4}, "mean_difference": 0.0583, "mean_absolute_difference_as_percent_of_the_mean_size": 0.9, "mean_absolute_difference_in_changes_between_members_as_percent_of_their_mean_size": 7.4}}}]}